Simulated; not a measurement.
{"formula": "Sc3Pd2Zn3", "space_group": "P-62m", "property": "relaxed structure and formation energy", "method": {"name": "r²SCAN", "program": "dft", "known_error": "On alloys and other crystals with few anions or none in our tests, it missed measured formation enthalpies by 0.05 eV per atom and volumes by 1.5% on average. Its competing phases and elements may have used any of our builds. Put on one zero, their energies agreed within 0.13 meV per atom in nine of ten, but about one magnetic run in fifty ended in another state."}, "notes": ["A learned potential took the relaxation's first steps, and DFT finished it. No distortion of lower symmetry was looked for, except any that an order of spins or orbitals brings, so the crystal may be unstable against one.", "The hull is built from a list of measured and predicted phases of these elements, in the same method. Most of those were relaxed by a learned potential and then loosely by DFT, which in a few left the potential's cell as it was.", "In our tests the cohesive energies of 22 transition metals missed by 0.4 eV per atom on average, and a compound carries its elements' errors in proportion.", "The states at the Fermi level are averaged over about 0.1 eV.", "The formation energy is relative to hcp Sc (ferromagnetic in r²SCAN, unlike the real metal; the moments lower that metal by about 40 meV per Sc atom), fcc Pd (ferromagnetic in r²SCAN, unlike the real metal; the moments lower that metal by about 10 meV per Pd atom) and hcp Zn.", "Our list of phases has no other structure of this formula, so none was compared."], "structure": {"cell": {"a": 6.945, "c": 3.443}, "sites": [["Sc", "3f", 0.4065, 0, 0], ["Pd", "2d", "1/3", "2/3", 0.5], ["Zn", "3g", 0.7738, 0, 0.5]], "relaxed_in": "r²SCAN", "before_relaxation": {"source": "a calculated one from the Alexandria database", "space_group": "P-62m", "cell": {"a": 6.987, "c": 3.475}, "sites": [["Sc", "3f", 0.4058, 0, 0], ["Pd", "2d", "1/3", "2/3", 0.5], ["Zn", "3g", 0.7742, 0, 0.5]]}}, "values": {"formation_energy_eV_per_atom": -0.594, "energy_above_hull_meV_per_atom": 64, "cohesive_energy_eV_per_atom": 3.68, "band_gap_eV": 0.0, "states_at_fermi_level_per_eV_per_atom": 0.63, "unenhanced_sommerfeld_coefficient_mJ_per_K2_per_mol_of_atoms": 1.48, "density_g_per_cm3": 6.28, "volume_Å3_per_atom": 17.98, "magnetic_order": "none", "dimensions_of_bonding": 3, "is_polar": false, "nearest_neighbours_Å": {"Sc–Pd": 2.72, "Zn–Zn": 2.72}, "neighbours": {"Sc": "4 Pd at 2.72 Å, 6 Zn (4 at 2.99 and 2 at 3.08 Å) and 2 Sc at 3.44 Å", "Pd": "6 Sc at 2.72 Å and 3 Zn at 2.76 Å", "Zn": "2 Zn at 2.72 Å, 2 Pd at 2.76 Å and 6 Sc (4 at 2.99 and 2 at 3.08 Å)"}, "shortest_distances_of_other_pairs_Å": {"Pd–Pd": 3.44}, "lowest_mixture_of_other_formulas": [{"formula": "ScPdZn", "space_group": "Cmcm", "share_of_atoms": 0.5, "formation_energy_eV_per_atom": -0.739, "structure_is_from": "the Materials Project"}, {"formula": "ScZn2", "space_group": "P6/mmm", "share_of_atoms": 0.25, "formation_energy_eV_per_atom": -0.407, "structure_is_by_analogy": true}, {"formula": "Sc3Pd2Zn", "space_group": "P4/mmm", "share_of_atoms": 0.25, "formation_energy_eV_per_atom": -0.746, "structure_is_from": "OQMD"}], "energy_above_that_mixture_meV_per_atom": 64}, "notes_on_the_results": {"notes": ["No lower state came from starting with parallel or opposed spins."]}, "run_times": {"relaxation_and_ground_state": ["The learned potential PET-MAD, first guess at the structure, which DFT may not use (8 atoms): 11 s on 4 vCPUs (AMD EPYC).", "r²SCAN single point, 9 runs: from 6 s (8 atoms, 250 k-points, light settings) to 28 s (16 atoms, 5×5×5 k-mesh, spin-polarised, light settings) on 4 vCPUs (AMD EPYC), summing to 2.4 min.", "r²SCAN single point, 3 runs (16 atoms, 180 k-points, spin-polarised, light settings): 25 to 29 s each on 16 vCPUs (AMD EPYC), summing to 80 s.", "r²SCAN relaxation (8 atoms, 297 k-points, 5 steps): 18 s on 4 vCPUs (AMD EPYC).", "r²SCAN relaxation (8 atoms, 686 k-points, 5 steps): 12 s on 16 vCPUs (AMD EPYC).", "r²SCAN single point with band energies (8 atoms, 432 k-points, bands at 158 k-points): 22 s on 4 vCPUs (AMD EPYC).", "Together these used 38 vCPU-minutes."]}}